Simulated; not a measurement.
{"formula": "Ba2SrWO6", "space_group": "C2/m", "property": "surface energy and band edges", "of": {"face": "(0 0 1)", "termination": "half a plane of Sr, with O at 1.05 Å beneath it as cut"}, "method": {"name": "r²SCAN on a slab", "program": "dft"}, "notes": ["The cut leaves half of one plane on each side, and a face that ends in a whole plane can have very different values.", "The cut breaks 9.5 Sr–O (2.43 to 2.44 Å) and 6.3 Ba–O (2.69 Å) bonds per nm², besides 12.7 Ba–O (3.38 Å) contacts, for the two new faces together.", "The slab is bare and stoichiometric. A learned potential (PET-OMat) chose its cut and starting positions, from which r²SCAN relaxed it, with its middle held.", "The values leave out spin–orbit coupling.", "The remaining notes are on the crystal's structure and ground state.", "In a wide-gap oxide of Ti, V, Nb, Ta, Mo or W, the gap in r²SCAN is typically 0 to 15% below the measured edge of absorption, by our tests."], "caution": "Some of these results are doubtful; see the notes after them.", "structure": {"cell": {"a": 10.444, "b": 6.036, "c": 6.138, "beta": 125.03}, "sites": [["Ba", "4i", 0.2477, 0, 0.7409], ["Sr", "2a", 0, 0, 0], ["W", "2d", 0, 0.5, 0.5], ["O", "4i", 0.2815, 0, 0.2089], ["O", "8j", 0.0404, 0.2749, 0.3233]], "relaxed_in": "r²SCAN", "starting_structure": "a calculated one from the Materials Project", "slab": {"atoms": 80, "thickness_A": 20.1, "surface_cell": {"a": 6.03, "b": 10.45, "gamma": 90.0}}}, "values": {"surface_energy_J_per_m2": null, "ionisation_energy_eV": null, "electron_affinity_eV": null}, "ground_state": {"method": "r²SCAN", "program": "dft", "energy_above_hull_meV_per_atom": 0, "magnetic_order": "none"}, "notes_on_the_results": {"notes": ["More than 3.5 Å below the face, neighbouring atoms move 0.5 Å against each other as the slab relaxes, so it may no longer be a piece of this crystal. So its figures are unreliable, and none is given as a value."], "on_the_method": {"known_error": "None applies, since it gives no value."}}, "run_times": {"this_property": ["The learned potential PET-OMat, first guess at the structure, which DFT may not use (10 atoms): 8 s on 4 vCPUs (Intel Xeon).", "The learned potential PET-OMat, screening and relaxations of candidate slabs, 3 runs (at most 128 atoms): from 2.0 min (1 face) to 7.4 min (12 faces) on 16 vCPUs (Intel Xeon), summing to 12 min.", "r²SCAN single point, 5 runs (cell with vacuum): from 26 s (60 atoms, 8 k-points) to 44 s (80 atoms, 8 k-points) on 16 vCPUs (AMD EPYC), summing to 2.7 min.", "r²SCAN single point, 3 runs: from 17 s (20 atoms, 40 k-points) to 20 s (30 atoms, 4 k-points, cell with vacuum) on 4 vCPUs (AMD EPYC), summing to 55 s.", "r²SCAN single point, 2 runs: 17 s (10 atoms, 96 k-points) and 67 s (30 atoms, 16 k-points, cell with vacuum) on 4 vCPUs (Intel Xeon).", "r²SCAN relaxation in a fixed cell (30 atoms, 9 k-points, cell with vacuum, 8 steps): 1.8 min on 4 vCPUs (Intel Xeon).", "r²SCAN relaxation in a fixed cell, 4 runs (cell with vacuum): from 37 s (50 atoms, 9 k-points, 8 steps) to 79 s (60 atoms, 6 k-points, 16 steps) on 16 vCPUs (AMD EPYC), summing to 3.6 min.", "r²SCAN single point with band energies, 2 runs (cell with vacuum): 57 s (50 atoms, 16 k-points, bands at 20 k-points) and 70 s (80 atoms, 8 k-points, bands at 17 k-points) on 16 vCPUs (AMD EPYC).", "r²SCAN single point with band energies, 2 runs (10 atoms, bands at 1 k-point): 4 s (3×3×3 k-mesh) and 5 s (48 k-points) on 4 vCPUs (AMD EPYC).", "HSE06 single point with band energies (10 atoms, 3×3×3 k-mesh, bands at 5 k-points): 11 s on 16 vCPUs (AMD EPYC).", "HSE06 single point (30 atoms, 4 k-points, cell with vacuum): 27 s on 16 vCPUs (AMD EPYC).", "Together these used 6.0 vCPU-hours.", "These runs were for 3 cuts of its faces together."]}}